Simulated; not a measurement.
{"formula": "GdOCl", "space_group": "P4/nmm", "property": "magnetocrystalline anisotropy and orbital moments", "method": {"name": "r²SCAN with spin–orbit coupling, in the projected form, by second variation, and then self-consistently", "program": "dft", "known_error": "On insulators of Gd and Eu in our tests, the results that passed our checks missed the measured anisotropy by up to 0.4 meV for each such atom. r²SCAN has no unique form for spins that can tilt. On 60 random magnets with small cells, in the DFT code but with older PAW data and coarser k-meshes, the spin–orbit part in its multicollinear form, which we trust less, differed from the projected form's by a median of 21%, and had the other sign for 6."}, "notes": ["In the calculated order, spins are opposed in all of the Gd–Gd pairs at 3.61 Å and in none at 3.94 Å. The real crystal's pattern can be another.", "A half-filled f shell has next to no orbital moment, so its own anisotropy is small. In our tests on gadolinium and on compounds of it and of europium, the results that passed our checks missed the measured anisotropy by up to 0.4 meV for each such atom in insulators, in r²SCAN, and by up to 1.8 in metals, in PBEsol.", "The anisotropy is for 0 K, and includes the dipolar energy. We haven't tested the orbital moments against measurements.", "The remaining notes are on the crystal's structure and ground state.", "The gap in r²SCAN is typically 20 to 30% too narrow, by our tests.", "r²SCAN can choose the wrong magnetic order, or give one to a crystal that really has none."], "caution": "Some of these results are doubtful; see the notes after them.", "structure": {"origin_choice": 2, "cell": {"a": 3.935, "c": 6.759}, "sites": [["Gd", "2c", 0.25, 0.25, 0.1703], ["O", "2a", 0.75, 0.25, 0], ["Cl", "2c", 0.25, 0.25, 0.6303]], "relaxed_in": "r²SCAN", "starting_structure": "a calculated one from the Materials Project"}, "values": {"anisotropy_constant_MJ_per_m3": -0.12, "anisotropy_energy_meV_per_magnetic_atom": -0.039, "easy_plane_at_right_angles_to": "c", "direction_is_clear_of_the_known_error": false, "orbital_moments_μB": {"spins along c": {"Gd": 0.017}, "spins along a": {"Gd": 0.015}}}, "ground_state": {"method": "r²SCAN", "program": "dft", "energy_above_hull_meV_per_atom": 0, "magnetic_order": "antiferromagnetic"}, "notes_on_the_results": {"notes": ["Spin–orbit coupling is added to the collinear state by second variation, and then self-consistently. In r²SCAN the spin moments within atomic spheres are Gd ±6.85 μB. Without spin–orbit coupling, and on a rough k-mesh, the gap is about 4.4 eV. With the coupling, the narrowest in the self-consistent runs is 4.31 eV.", "The spins come out lying in the plane at right angles to c. Along c they cost 0.0386 meV per magnetic atom more, so K = −0.118 MJ/m³. K is less than semilocal functionals can miss by for half-filled f shells, so which direction is easier isn't settled.", "In meV per magnetic atom, the energy along a less that along c is made of +0.179 from spin–orbit coupling in second variation, −0.005 from making it self-consistent and −0.212 from the dipolar fields between the atoms (without a sample's shape). Half the change in each element's spin–orbit energy is Gd +0.139, O +0.007, Cl +0.004. That splits what two elements cause together equally between them, and would add up to the first part if second order were exact.", "Orbital moments are means over a site's atoms, projected on orthogonalised (Löwdin) atomic orbitals, in second variation, and positive where parallel to the atom's spin.", "The dipolar part is summed over the spin density of the run without spin–orbit coupling. It leaves out each atom's field on itself, taking an atom to be all the points that lie nearest to it. With touching spheres as the atoms, it would be −0.211 meV per magnetic atom, in place of −0.212.", "In its projected form, r²SCAN sees the spin density only along the direction that is being tested, so a tilt of the spins away from that direction has no exchange field.", "The finest k-mesh has 400 points, with a smearing of 0.05 eV. The directions are compared by their free energies at that smearing. The PAW data and the cutoff, of 594 eV, are the defaults of the DFT code."]}, "run_times": {"this_property": ["r²SCAN single point (12 atoms, 50 k-points, spin-polarised): 23 s on 8 vCPUs (Intel Xeon).", "NumPy and SciPy, dipolar sum over the spin density: 9 s on 8 vCPUs (Intel Xeon).", "r²SCAN single point with force-theorem magnetic anisotropy, continued from the converged state, 2 runs (12 atoms, 50 k-points, spin-polarised): 45 s and 2.2 min (400-point k-mesh for the non-self-consistent bands) on 8 vCPUs (Intel Xeon).", "r²SCAN+SOC single point, 2 runs (12 atoms, 400 k-points, non-collinear): 3.5 to 6.5 min each on 8 vCPUs (Intel Xeon).", "Together these used 1.8 vCPU-hours."]}}